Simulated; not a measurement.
{"formula": "Ni12Pt3Al", "space_group": "P4/mmm", "property": "orbital make-up of the electronic states", "method": {"name": "r²SCAN, with Löwdin's projections of the states", "program": "our DFT code", "known_error": "In our tests on 61 crystals, our DFT code and VASP agreed within 0.05 eV on a centre and 1 point on a share nine times in ten, but another choice of orbitals often changes a share by 10 to 60% of itself, and typically moves a centre by 0.1 eV, or by 0.3 for an early metal's d and 0.7 for a metal's p."}, "notes": ["Our DFT code projects the states on free atoms' orbitals, made orthogonal by Löwdin's method, and our own script averages over energy, so counts and shares are approximate.", "A shell's centre is the mean energy of the middle 80% of its filled states, over all its element's atoms, and its marks are the means around their 10% and 90% points. Its count includes its share of the bonds, so a formally empty shell has one too.", "Energies are from the Fermi level, and states are counted down to −12 eV, or −17 for Al 3p. A shell may have gaps between its marks, so its centre is a mean and needn't be a level. Weight in a distant band can pull a mark far out, and the centre too.", "Densities of states are of both spins, and are converged to about 5%, except beside narrow peaks and in dips. Those at the Fermi level are averaged over about 0.1 eV, so beside a steep edge they take in its tail.", "The rest of the states lies in shells that aren't named, such as most elements' outer s, or in no orbital, as between the atoms. Most metals' empty p shells aren't projected on, so their neighbours' counts and shares take in part of that weight.", "These states are calculated without spin–orbit coupling, which would split Pt 5d.", "The remaining notes are on the crystal's structure and ground state.", "r²SCAN can give a metal moments that are too large, or that the real one lacks, and can choose the wrong order."], "structure": {"cell": {"a": 3.606, "c": 14.347}, "sites": [["Ni", "1a", 0, 0, 0], ["Ni", "1b", 0, 0, 0.5], ["Ni", "2g", 0, 0, 0.2547], ["Ni", "4i", 0, 0.5, 0.1272], ["Ni", "4i", 0, 0.5, 0.3804], ["Pt", "1c", 0.5, 0.5, 0], ["Pt", "2h", 0.5, 0.5, 0.2527], ["Al", "1d", 0.5, 0.5, 0.5]], "relaxed_in": "r²SCAN", "starting_structure": "a calculated one from the Materials Project"}, "values": {"filled_shells": {"Ni 3d": {"electrons_per_atom": 8.8, "centre_eV": -2.18, "lower_mark_eV": -4.3, "upper_mark_eV": -0.7}, "Pt 5d": {"electrons_per_atom": 9.1, "centre_eV": -4.01, "lower_mark_eV": -5.9, "upper_mark_eV": -1.0}, "Al 3p": {"electrons_per_atom": 2.6, "centre_eV": -4.33, "lower_mark_eV": -7.3, "upper_mark_eV": -1.5}}, "states_at_the_fermi_level_per_eV_per_atom": 1.12, "mean_states_per_eV_per_atom_in_ranges_from_the_fermi_level": {"−1.5 to 0 eV": 1.68, "−0.3 to 0 eV": 0.9, "0 to 0.3 eV": 1.21, "0 to 1.5 eV": 0.61}, "shares_at_the_fermi_level_percent": {"Ni 3d": 83, "Pt 5d": 9, "Al 3p": 1, "the rest": 7}, "states_at_the_fermi_level_per_eV_per_atom_of_its_element": {"Ni 3d": 1.25, "Pt 5d": 0.54, "Al 3p": 0.24}}, "ground_state": {"method": "r²SCAN", "program": "our DFT code", "energy_above_hull_meV_per_atom": 39, "magnetic_order": "ferromagnetic"}, "notes_on_the_results": {"notes": ["Within 1.5 eV of the Fermi level the density of states, per eV and atom and averaged over about 0.1 eV, is highest (2.46) at −1.30 eV. Within 1.5 eV of the Fermi level it is lowest (0.29) at the upper end of that range."]}, "run_times": {"this_property": ["Our DFT code, r²SCAN single point with density of states (16 atoms, 300 k-points, 1,620-point k-mesh for the density of states, spin-polarised): 1.9 min on 16 vCPUs (Intel Xeon)."]}}